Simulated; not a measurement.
{"formula": "KPuO2(NO3)3", "space_group": "C2/c", "property": "effective masses", "method": {"name": "r²SCAN without spin–orbit coupling or phonons, as the bare bands' conductivity masses, averaged over each edge's carriers at 300 K", "program": "The DFT code and BoltzTraP2 26.3.1"}, "notes": ["A carrier's mass is the harmonic mean over directions.", "The distance to the next band is the least at one k-point, among the states within 0.1 eV of the edge.", "A density-of-states mass is that of one band with both spins which would hold as many carriers.", "The moments are held in their order, which a real crystal may have lost at 300 K. Another order, even of nearly the same energy, can halve or double a heavy mass.", "Values are capped at 50 mₑ. A heavier mass is only rough, and the interpolation's noise can make it far too light.", "The calculated cell is nearly 3 copies of a smaller one. That folds the bands, so the next band can be the same one, brought from another wavevector.", "In reality an actinide's 5f bands are much changed by spin–orbit coupling and by correlation, which are left out, so the figures for any edge that is made of them are only a rough guide.", "The remaining notes are on the crystal's structure and ground state.", "A partly filled 5f shell has several states in r²SCAN, and a calculation can end in one that is up to 0.1 eV per atom above the lowest, with another gap and another ranking of the magnetic orders.", "r²SCAN puts the filled 5f levels of plutonium too high and the empty ones too low, so the real gap may be much wider than r²SCAN's, as it was by 1.5 to 2 eV in our tests of three dioxides.", "With spin–orbit coupling a gap in r²SCAN is usually too narrow, so it needn't be nearer the real one than the gap without.", "r²SCAN can choose the wrong magnetic order, or give one to a crystal that really has none."], "caution": "Some of these results are doubtful; see the notes after them.", "values": {"electron_mass_mₑ": "over 50", "electron_masses_by_direction_mₑ": {"at 24° from the normal to the ab plane": "over 50", "along b": "over 50", "at 2° from [10−1]": "over 50"}, "electron_density_of_states_mass_mₑ": 23, "effective_density_of_conduction_states_at_300_K_per_cm3": 2.8e+21, "distance_to_the_next_conduction_band_of_its_spin_eV": 0.0, "distance_to_the_conduction_bottom_of_the_other_spin_eV": 0.41, "hole_mass_mₑ": "over 50", "hole_masses_by_direction_mₑ": {"at 23° from the normal to the ab plane": "over 50", "along b": "over 50", "along [10−1]": "over 50"}, "hole_density_of_states_mass_mₑ": 21, "effective_density_of_valence_states_at_300_K_per_cm3": 2.3e+21, "distance_to_the_next_valence_band_of_its_spin_eV": 0.0, "distance_to_the_valence_top_of_the_other_spin_eV": 0.3}, "structure": {"cell": {"a": 13.56, "b": 9.395, "c": 7.885, "beta": 116.37}, "sites": [["K", "4c", 0.25, 0.25, 0], ["Pu", "4e", 0, 0.2392, 0.25], ["N", "4e", 0, 0.5456, 0.25], ["N", "8f", 0.1619, 0.0815, 0.5689], ["O", "4e", 0, 0.6747, 0.25], ["O", "8f", 0.071, 0.4733, 0.3861], ["O", "8f", 0.0952, 0.0202, 0.4167], ["O", "8f", 0.0969, 0.2399, 0.1624], ["O", "8f", 0.1492, 0.2152, 0.576], ["O", "8f", 0.2328, 0.0165, 0.6988]], "relaxed_in": "r²SCAN", "starting_structure": "a guess, made by putting other elements into another crystal's structure, and relaxing or resizing it with learned potentials"}, "ground_state": {"method": "r²SCAN", "program": "dft", "energy_above_hull_meV_per_atom": 0, "magnetic_order": "ferromagnetic", "kind_of_order_is_decided_in_this_method": false}, "notes_on_the_results": {"notes": ["Electrons: 870 mₑ at 24° from the normal to the ab plane, 970 along b and 1200 at 2° from [10−1], with a harmonic mean of 1000. Their density-of-states mass, that of one band with both spins which would hold as many carriers as all their valleys do, is 23.4 mₑ. At the edge's own wavevector, the next band of its spin lies 0.02 eV higher. Among the states within 0.1 eV of the edge, that vertical distance falls to zero. The other spin's edge lies about 0.41 eV higher.", "Holes: 73 mₑ at 23° from the normal to the ab plane, 100 along b and 830 along [10−1], with a harmonic mean of 120. Their density-of-states mass, that of one band with both spins which would hold as many carriers as all their valleys do, is 20.6 mₑ. Two bands of one spin meet at the edge, to within 5 meV. The other spin's edge lies about 0.30 eV lower.", "The gap of these bands, 1.61 eV, is well under HSE06's, 3.50, so their edges may be other states than the real ones, or have other shapes.", "A check of the slopes at some points suggests that the interpolation makes the electrons about 13% too heavy.", "The remaining notes are on the crystal's structure and ground state.", "The ground state's moments on plutonium are the spins alone, without the orbital moments that spin–orbit coupling brings. The real moments on plutonium, and their order, may be quite different, or they may vanish.", "The magnetic order is undecided, since the lowest states are too close to rank with confidence."], "on_the_method": {"known_error": "We have no test on magnets or on bands as narrow as its electrons' and holes', whose masses depend strongly on the functional, and whose real carriers often hop as small polarons."}}, "run_times": {"this_property": ["r²SCAN single point with band energies, 5 runs (32 atoms, 80 k-points, spin-polarised): from 51 s (bands at 40 k-points) to 4.4 min (bands at 320 k-points) on 16 vCPUs, summing to 11 min.", "BoltzTraP2, band interpolation and Boltzmann transport (32 atoms, 20 bands, 39 irreducible k-points): 7 s on 4 vCPUs (Intel Xeon).", "Together these used 3.0 vCPU-hours."]}}